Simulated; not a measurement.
{"formula": "Sr3CaSb2S", "space_group": "Immm", "property": "band gap", "method": {"name": "HSE06, without phonons or spin–orbit coupling, but for the values that name the coupling", "program": "dft", "known_error": "In our tests on 150 semiconductors to which it gave 1 to 4 eV, HSE06 missed the measured gap by 0.3 eV on average, and was up to about 1 eV too narrow in ionic ones."}, "notes": ["The change that spin–orbit coupling makes to the gap is from HSE06 made self-consistent with it.", "In our tests on 16 gaps under 4 eV, HSE06 with the coupling was 0.2 eV narrower than measured on average, and it can be 1 eV narrower in an ionic crystal.", "Coordinates of k are in the reciprocal axes of the conventional cell."], "structure": {"cell": {"a": 5.209, "b": 5.393, "c": 17.2}, "sites": [["Sr", "2a", 0, 0, 0], ["Sr", "4j", 0.5, 0, 0.3239], ["Ca", "2c", 0.5, 0.5, 0], ["Sb", "4j", 0.5, 0, 0.1327], ["S", "2d", 0.5, 0, 0.5]], "relaxed_in": "r²SCAN+rVV10", "starting_structure": "a calculated one from the Alexandria database"}, "values": {"band_gap_eV": 1.4, "gap_type": "indirect", "valence_top_at": "Γ", "conduction_bottom_at": "zone-boundary point k = (0, 0, 1)", "least_direct_gap_eV": 1.62, "least_direct_gap_at": "zone-boundary point k = (0, 0, 1)", "band_gap_with_spin_orbit_eV": 1.23, "least_direct_gap_with_spin_orbit_eV": 1.52}, "ground_state": {"method": "r²SCAN+rVV10", "program": "dft", "energy_above_hull_meV_per_atom": 77, "band_gap_eV": 1.15, "band_gap_with_spin_orbit_eV": 1.01, "magnetic_order": "none"}, "run_times": {"this_property": ["HSE06 single point (7 atoms, 64 k-points): 13 s on 16 vCPUs (AMD EPYC).", "HSE06 single point with band energies (7 atoms, 15 k-points, bands at 1 k-point): 9 s on 16 vCPUs (AMD EPYC).", "HSE06+SOC single point with band energies (7 atoms, 15 k-points, bands at 1 k-point): 30 s on 16 vCPUs (AMD EPYC).", "Together these used 14 vCPU-minutes."]}}